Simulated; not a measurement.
{"formula": "KSc(SO4)2", "space_group": "P-3m1", "property": "large polarons", "method": {"name": "r²SCAN, by Fröhlich's model and Feynman's solution of it, from the band masses, the Born charges and the vibrations at Γ", "program": "dft", "known_error": "In our tests on six simple semiconductors and halides, the electrons' coupling lay within 20% of the value that follows from measurements in five (listed by Devreese, arXiv:cond-mat/0004497) and was half of it in CuCl (whose measured phonon we took from memory), and holes, edges of d or f bands and compounds of Pb, Bi or Po weren't tested."}, "notes": ["Masses are in electron masses, at the polar phonons' energy from each band edge, and α is the Fröhlich coupling. The model leaves out short-range forces, which can trap a carrier whatever its α.", "The remaining notes are on the crystal's structure and ground state.", "The gap in r²SCAN is typically 20 to 30% too narrow, by our tests."], "caution": "Some of these results are doubtful; see the notes after them.", "structure": {"cell": {"a": 5.244, "c": 7.539}, "sites": [["K", "1a", 0, 0, 0], ["Sc", "1b", 0, 0, 0.5], ["S", "2d", "1/3", "2/3", 0.2626], ["O", "2d", "1/3", "2/3", 0.0712], ["O", "6i", 0.1805, 0.8195, 0.3323]], "relaxed_in": "r²SCAN", "starting_structure": "a calculated one from the Materials Cloud three-dimensional crystals database, as copied in the data set Massive Atomic Diversity"}, "values": {"electron_frohlich_coupling": null, "electron_polaron_binding_meV": null, "electron_polaron_mass_m_e": null, "hole_frohlich_coupling": null, "hole_polaron_binding_meV": null, "hole_polaron_mass_m_e": null, "mean_longitudinal_polar_phonon_meV": null}, "ground_state": {"method": "r²SCAN", "program": "dft", "energy_above_hull_meV_per_atom": 13, "magnetic_order": "none"}, "notes_on_the_results": {"notes": ["A vibration at Γ is imaginary, at 79i cm⁻¹, so the crystal would distort. That vibration's kinetic energy is 100% O.", "ε∞ is 2.54. What follows is for the undistorted crystal, and leaves out any vibration that stays imaginary with the long wave's own field. By the others, 1/ε∞ − 1/ε₀, as a mean over directions, is 0.262. The longitudinal polar modes that screen most lie between 18 and 157 meV. One mean stands for them only roughly. Of all this, only ε∞ counts as a value.", "Electrons, at Γ: the conductivity mass is 1.4, and α uses ⟨√m⟩² = 1.6. Summed over the polar modes, α is 5.28, and with a mean phonon of 60 meV the length √(ħ/2mω) is 6.3 Å. The polaron is bound by 344 meV, and its mass is 10. With the band's anisotropy, the coupling is taken to add to the polaron's mass as α = 6.17 would in a round band. By direction and band, the masses run from about 1.0 to 5.9 or more, so one mass stands for them only roughly. The polaron's mass is unsure, since at so strong a coupling it rises steeply with any error in α, and the carrier may trap itself. None of these numbers for the electrons counts as a value, since the crystal would distort.", "Holes, at M: the conductivity mass is 2.9, and α uses ⟨√m⟩² = 4.8. Summed over the polar modes, α is 9.22, and with a mean phonon of 61 meV the length √(ħ/2mω) is 3.6 Å. The polaron is bound by 726 meV, and its mass is 280. By direction and band, the masses run from about 2.4 to 58 or more, so one mass stands for them only roughly. The polaron's binding and mass are unsure, since so strongly coupled a carrier may well trap itself and hop, which a large polaron's model doesn't describe. None of these numbers for the holes counts as a value, since the crystal would distort, and since their band is so far from a parabola that the fitted conductivity mass may be far too light, and since in r²SCAN another valley at A, or a flat stretch of the band, lies within 0.05 eV of their edge, and the model leaves that out.", "The remaining notes are on the crystal's structure and ground state.", "The crystal lies 13 meV per atom above another structure of this formula, one from the Materials Project in space group C2/m."]}, "run_times": {"this_property": ["r²SCAN DFPT Γ-point phonons, permittivity and Born charges with their ground state (12 atoms, 75 k-points, further k-points of its own for the field's response): 19 s on 16 vCPUs (AMD EPYC).", "r²SCAN single point with band energies, 4 runs (12 atoms, 75 k-points): from 6 s (bands at 4 k-points) to 14 s (bands at 56 k-points) on 4 vCPUs (AMD EPYC), summing to 40 s.", "Together these used 7.7 vCPU-minutes."]}}